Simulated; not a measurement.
{"formula": "LaB6", "space_group": "Pm-3m", "property": "relaxed structure and ground state", "method": {"name": "rVV10", "program": "VASP 6.6.1", "in_general": "The crystal is relaxed with density functional theory in VASP, a plane-wave PAW code, using rVV10, a nonlocal van der Waals functional, with spin. DFT starts from a learned potential's guess (PET-MAD or PET-OMat) where that lies near the starting structure, and from the starting structure too where the guess goes far. A few collinear magnetic orders are tried wherever a moment survives, and the relaxation keeps the starting symmetry unless such an order lowers it. All this is at 0 K, for perfectly ordered crystals, without zero-point energy, spin–orbit coupling or a Hubbard U. VASP gives the energies, forces and stresses, and our own optimiser moves the atoms and the cell, with the stress corrected for the finite cutoff."}, "structure": {"cell": {"a": 4.164}, "sites": [["La", "1a", 0, 0, 0], ["B", "6f", 0.2001, 0.5, 0.5]], "relaxed_in": "rVV10", "starting_structure": "a measured one from the Crystallography Open Database", "before_relaxation": {"space_group": "Pm-3m", "cell": {"a": 4.157}, "sites": [["La", "1a", 0, 0, 0], ["B", "6f", 0.1985, 0.5, 0.5]]}}, "values": {"volume_Å3_per_atom": 10.31, "density_g_per_cm3": 4.69, "formation_energy_eV_per_atom": -0.555, "band_gap_eV": 0.0, "magnetic_order": "none"}, "measured": ["Measured at an unlisted temperature: a = 4.157 Å (source paper unknown; COD 2104747). The relaxed volume is 0.5% larger. In the measured cell, the relaxed fractional coordinates put every atom within 0.01 Å of its measured place."], "notes_on_the_results": {"notes": ["Relaxed LaB₆: space group Pm-3m, 7 atoms in the primitive cell, 10.31 Å³ per atom, 4.69 g/cm³", "Neighbours: La has 24 B at 3.06 Å. B has 5 B (1 at 1.67 and 4 at 1.77 Å) and 4 La at 3.06 Å.", "Formation energy: −0.555 eV per atom, from double hcp La (space group P6_3/mmc) and α-rhombohedral B (space group R-3m).", "Magnetism: no moments survive from a start with parallel spins.", "Band gap (rVV10): none, so it is a metal. The density of states at the Fermi level, averaged over about 0.1 eV, is 0.13 per eV per atom."]}, "run_times": {"this_calculation": ["VASP, rVV10 single point, 2 runs (7 atoms): 25 s (54 k-points, spin-polarised, light settings) and 29 s (686 k-points) on 16 vCPUs (Intel Xeon).", "The learned potential PET-OMat, finite-difference Hessian to precondition DFT's relaxation (7 atoms): 14 s on 4 vCPUs (AMD EPYC).", "VASP, rVV10 relaxation (7 atoms, 256 k-points, 4 steps): 48 s on 16 vCPUs (Intel Xeon).", "VASP, rVV10 single point with band energies (7 atoms, 686 k-points, bands at 78 k-points): 33 s on 16 vCPUs (Intel Xeon).", "Together these used 37 vCPU-minutes."]}}